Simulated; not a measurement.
{"formula": "LaAlSn", "space_group": "P3m1", "property": "relaxed structure and formation energy", "method": {"name": "r²SCAN", "program": "dft", "known_error": "On alloys and other crystals with few anions or none in our tests, it missed measured formation enthalpies by 0.05 eV per atom and volumes by 1.5% on average. Its competing phases and elements may have used any of our builds. Put on one zero, their energies agreed within 0.13 meV per atom in nine of ten, but about one magnetic run in fifty ended in another state."}, "notes": ["The values with spin–orbit coupling rest on a further run, with no atom moved. All the others leave it out.", "The hull is built from a list of measured and predicted phases of these elements, in the same method. Most of those were relaxed by a learned potential and then loosely by DFT, which in a few left the potential's cell as it was.", "The states at the Fermi level are averaged over about 0.1 eV.", "The formation energy is relative to double hcp La, fcc Al and grey Sn.", "r²SCAN puts grey tin, the reference for Sn, about 0.1 eV per atom too far below white tin, the metal (against the real difference in Mehl et al., arXiv:2010.07168). So a metal's formation energy can be about 0.1 eV too high for each Sn atom, as our fit to measured intermetallics also finds, with a wide scatter. That changes its energy above the hull only where elemental Sn is a competing phase."], "values": {"formation_energy_eV_per_atom": -0.687, "energy_above_hull_meV_per_atom": 0, "cohesive_energy_eV_per_atom": 4.28, "band_gap_eV": 0.0, "states_at_fermi_level_per_eV_per_atom": 0.09, "unenhanced_sommerfeld_coefficient_mJ_per_K2_per_mol_of_atoms": 0.22, "density_g_per_cm3": 5.79, "volume_Å3_per_atom": 27.23, "magnetic_order": "none", "formation_energy_with_spin_orbit_eV_per_atom": -0.69, "band_gap_with_spin_orbit_eV": 0.0, "states_at_fermi_level_with_spin_orbit_per_eV_per_atom": 0.09, "dimensions_of_bonding": 3, "is_polar": true, "nearest_neighbours_Å": {"Al–Sn": 2.69, "La–Al": 3.22}, "neighbours": {"La": "6 Al (3 at 3.22 and 3 at 3.77 Å) and 6 Sn (3 at 3.36 and 3 at 3.61 Å)", "Al": "3 Sn at 2.69 Å and 6 La (3 at 3.22 and 3 at 3.77 Å)", "Sn": "3 Al at 2.69 Å and 6 La (3 at 3.36 and 3 at 3.61 Å)"}, "lowest_mixture_of_other_formulas": [{"formula": "La2Sn3", "space_group": "P-1", "share_of_atoms": 0.556, "formation_energy_eV_per_atom": -0.837, "structure_is_from": "the Materials Project"}, {"formula": "LaAl3", "space_group": "P6_3/mmc", "share_of_atoms": 0.444, "formation_energy_eV_per_atom": -0.481, "structure_is_from": "the Materials Project"}], "energy_above_that_mixture_meV_per_atom": -9}, "structure": {"cell": {"a": 4.529, "c": 4.597}, "sites": [["La", "1a", 0, 0, 0], ["Al", "1b", "1/3", "2/3", 0.4095], ["Sn", "1c", "2/3", "1/3", 0.5427]], "relaxed_in": "r²SCAN", "before_relaxation": {"source": "a calculated one from the Alexandria database", "space_group": "P3m1", "cell": {"a": 4.569, "c": 4.481}, "sites": [["La", "1a", 0, 0, 0], ["Al", "1b", "1/3", "2/3", 0.4135], ["Sn", "1c", "2/3", "1/3", 0.54]]}}, "notes_on_the_results": {"notes": ["DFT reaches this structure both by itself and after a learned potential has taken the relaxation's first steps. No distortion of lower symmetry was looked for, except any that an order of spins or orbitals brings, so the crystal may be unstable against one.", "Another structure of this formula, one built by analogy with a form of LaAlGe, in space group I4_1md, is level with the crystal, and has nearly the same volume.", "No lower state came from starting with parallel spins.", "It has no gap, as the valence and conduction bands overlap, by at least 0.41 eV.", "With spin–orbit coupling it has no gap, as the valence and conduction bands overlap by at least 0.35 eV. Without it there is none, as they overlap by at least 0.41 eV. The two overlaps come from different k-points, so a change in them needn't all be the coupling's."]}, "run_times": {"relaxation_and_ground_state": ["The learned potential PET-MAD, first guess at the structure, which DFT may not use (3 atoms): 11 s on 4 vCPUs (Intel Xeon).", "r²SCAN single point, 5 runs (3 atoms): from 3 s (5×5×5 k-mesh, spin-polarised) to 6 s (486 k-points, spin-polarised, light settings) on 4 vCPUs (AMD EPYC), summing to 21 s.", "r²SCAN relaxation, 2 runs (3 atoms): 4 s (180 k-points, 4 steps) and 7 s (576 k-points, 7 steps) on 4 vCPUs (AMD EPYC).", "r²SCAN relaxation (3 atoms, 15×15×15 k-mesh, 6 steps): 14 s on 16 vCPUs (AMD EPYC).", "r²SCAN single point with band energies, 3 runs (3 atoms, 675 k-points): from 3 s (bands at 14 k-points) to 6 s (bands at 346 k-points) on 4 vCPUs (AMD EPYC), summing to 12 s.", "r²SCAN single point with band energies (3 atoms, 675 k-points, bands at 1,047 k-points): 6 s on 16 vCPUs (AMD EPYC).", "r²SCAN single point with density of states (3 atoms, 13×13×13 k-mesh): 7 s on 4 vCPUs (AMD EPYC).", "r²SCAN+SOC single point with density of states (3 atoms, 13×13×13 k-mesh): 9 s on 16 vCPUs (AMD EPYC).", "r²SCAN+SOC single point with band energies (3 atoms, 13×13×13 k-mesh, bands at 11 k-points): 8 s on 16 vCPUs (AMD EPYC).", "Together these used 14 vCPU-minutes."]}}